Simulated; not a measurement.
{"formula": "Zr4AlC2", "space_group": "Cmcm", "property": "surface energy and work function", "of": {"face": "(0 0 1)", "terminations": ["Zr, with C at 0.54 Å beneath it as cut", "ZrAl, with Zr at 1.73 Å beneath it as cut"]}, "method": {"name": "r²SCAN on a slab", "program": "dft", "known_error": "In our r²SCAN tests, work functions were 0.2 eV too low on average and up to 0.7 (37 faces of 16 crystals), and five elements' mean surface energies within 21% of measurement; compounds' are untested."}, "notes": ["The surface stress is rough: in our test on one face of a metal, it went from 0.8 to 1.9 N/m with the mesh and the thickness.", "The cut breaks 25.6 Zr–Zr (3.20 to 3.57 Å), 15.3 Zr–Al (2.85 to 3.25 Å) and 5.1 Zr–C (2.37 Å) bonds per nm², for the two new faces together.", "The slab's two sides differ, so its energy and stress are their means, and any pair of numbers is in the order of the terminations.", "The slab is bare and stoichiometric. A learned potential (PET-OMat) chose its cut and starting positions, from which r²SCAN relaxed it, with its middle held. A reconstruction may have been missed, and no other thickness was tried."], "values": {"mean_surface_energy_J_per_m2": 1.87, "work_function_eV": [3.04, 3.84], "mean_tensile_surface_stress_averaged_over_directions_N_per_m": 2.8, "outer_atoms_move_out_from_slab_middle_A": [{"Zr": -0.01}, {"Zr": -0.18, "Al": 0.11}]}, "structure": {"cell": {"a": 3.425, "b": 11.425, "c": 11.982}, "sites": [["Zr", "4a", 0, 0, 0], ["Zr", "4c", 0, 0.4199, 0.25], ["Zr", "8f", 0, 0.261, 0.6051], ["Al", "4c", 0, 0.1098, 0.25], ["C", "8f", 0, 0.3637, 0.0598]], "relaxed_in": "r²SCAN", "starting_structure": "a calculated one from the Alexandria database", "slab": {"atoms": 14, "thickness_A": 12.0, "surface_cell": {"a": 3.42, "b": 5.96, "gamma": 73.3}}}, "ground_state": {"method": "r²SCAN", "program": "dft", "energy_above_hull_meV_per_atom": 62, "magnetic_order": "none"}, "notes_on_the_results": {"notes": ["Another cut of this face gives 1.92 J/m²."]}, "run_times": {"this_property": ["The learned potential PET-OMat, first guess at the structure, which DFT may not use (14 atoms): 10 s on 4 vCPUs (AMD EPYC).", "The learned potential PET-OMat, screening and relaxations of candidate slabs, 3 runs (at most 112 atoms): from 49 s (1 face) to 4.0 min (13 faces) on 16 vCPUs (Intel Xeon), summing to 5.7 min.", "r²SCAN relaxation in a fixed cell (14 atoms, 121 k-points, cell with vacuum, 6 steps): 75 s on 4 vCPUs (Intel Xeon 6975P-C).", "r²SCAN single point, 9 runs: from 16 s (14 atoms, 256 k-points, cell with vacuum) to 77 s (28 atoms, 80 k-points, cell with vacuum) on 16 vCPUs, summing to 6.5 min.", "r²SCAN single point (28 atoms, 80 k-points, cell with vacuum): 8.9 min on 4 vCPUs (AMD EPYC 7R43).", "r²SCAN relaxation in a fixed cell, 4 runs (cell with vacuum): from 52 s (28 atoms, 44 k-points, 6 steps) to 82 s (28 atoms, 33 k-points, 7 steps) on 16 vCPUs (AMD EPYC), summing to 4.1 min.", "Together these used 5.0 vCPU-hours.", "These runs were for 5 cuts of its faces together."]}}